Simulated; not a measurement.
{"formula": "PtSi", "space_group": "Pnma", "property": "dilute substitutional solute", "of": {"solute": "Ga"}, "method": {"name": "r²SCAN supercell, relaxed in a fixed cell and corrected for its strain", "program": "dft", "known_error": "In pure non-magnetic metals, plain r²SCAN missed 22 measured heats of solution by 0.13 eV on average and up to 0.5, 32 changes of volume by 0.6 Å³ and up to 3.8, with transition metals' the worst, and 18 bindings with a vacancy by 0.07 eV and up to 0.2, and all three heats at saturation were 0.3 to 0.7 eV too high; no compound was checked."}, "notes": ["One atom of Ga took the place of one of Si or Pt in a supercell of 64 atoms that repeats every 10.9 Å, and the atoms were relaxed in the fixed cell. Each of two unlike sites was calculated.", "No site between the atoms was calculated. Each relaxation kept its starting symmetry, so a lower form with less would have been missed. Zero-point motion and the entropy of vibrations are left out.", "The values leave out spin–orbit coupling."], "values": {"replaces": "Si", "heat_of_solution_from_its_element_eV": -0.96, "chemical_potential_of_the_replaced_atom_for_that_heat_from_its_element_eV": -0.44, "heat_of_solution_at_saturation_eV": -0.15, "change_of_volume_Å3_per_solute_atom": 0.7}, "structure": {"cell": {"a": 5.616, "b": 3.61, "c": 5.95}, "sites": [["Pt", "4c", 0.0069, 0.25, 0.1938], ["Si", "4c", 0.3223, 0.25, 0.9176]], "relaxed_in": "r²SCAN", "starting_structure": "a measured one from the Crystallography Open Database"}, "ground_state": {"method": "r²SCAN", "program": "dft", "energy_above_hull_meV_per_atom": 0, "magnetic_order": "none"}, "notes_on_the_results": {"notes": ["Its heat of solution on Si is −0.96 eV, counted from α-Ga (space group Cmce), so dissolving it gives off heat. That is for the growth of the host that favours the solute most, with a chemical potential, counted from the element at 0 K, of −0.44 eV for Si, in equilibrium with solid Pt₆Si₅ from the Materials Project. It would be 1.65 eV on Pt, in the growth that favours each. At saturation the heat on Si is −0.15 eV, with chemical potentials, counted from the elements at 0 K, of −0.38 eV for Ga and 0.00 eV for Si, in equilibrium with solid Pt₄GaSi₃ (structure by analogy). With little or no cost even then, it may dissolve far beyond the dilute limit, or form a compound that isn't listed.", "Relaxing moves the nearest atoms: 6 Pt by 0.06 Å outwards on average; 2 Si by 0.02 Å inwards on average. By the cell's stress and the host's bulk modulus, each atom of Ga would swell the crystal by 0.7 Å³, or 4% of a mean atom's volume. No moment was put on the solute."]}, "run_times": {"this_property": ["Choice of a supercell: 3 s on 16 vCPUs (Intel Xeon).", "r²SCAN single point, 3 runs (8 atoms, 1,152 k-points): 19 to 21 s each on 4 vCPUs (AMD EPYC), summing to 59 s.", "r²SCAN single point, 4 runs (64 atoms): from 59 s (16 k-points, spin-polarised) to 2.5 min (144 k-points) on 16 vCPUs (AMD EPYC), summing to 7.1 min.", "r²SCAN relaxation in a fixed cell, 4 runs (64 atoms, 16 k-points): from 34 s (4 steps) to 42 s (5 steps) on 16 vCPUs (AMD EPYC), summing to 2.5 min.", "Together these used 2.6 vCPU-hours.", "Its runs, timed or not, include those on the perfect crystal, but not any shared ones behind its elements' energies and its competing phases."]}}